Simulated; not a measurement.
{"formula": "NaUO(PO4)", "space_group": "C2/c", "property": "electric field gradients and quadrupole couplings", "method": {"name": "r²SCAN+U (U = 1 eV on uranium)", "program": "dft", "known_error": "In our tests on 74 crystals, none a known magnet or with a U, 83 quadrupole couplings lay typically 10% from the measured ones, but small ones can be far off, and in four salts with nearly degenerate d orbitals Fe's Mössbauer splittings were mostly 1.6 to 3 times too large."}, "notes": ["The gradients are for atoms at rest. Vzz is the tensor's principal value of largest size. A coupling is the size of eQVzz/h, for the isotope's tabulated quadrupole moment Q (Stone, IAEA, INDC(NDS)-0833, 2021). A site's number counts its element's sites in the structure's order.", "Spin–orbit coupling is left out, which can move the gradients at and beside U. In our tests it moved some heavy elements' by next to nothing, and Bi's in Bi₂Se₃ by over half.", "The gradients are those of the magnetic state, whose order, uneven filling of the orbitals or slight distortion can give a site a gradient or an asymmetry that the structure's symmetry forbids. Where it makes a site's atoms differ, the largest is given. An NQR line leaves out the hyperfine field of that order, which would split it.", "The remaining notes are on the crystal's structure and ground state.", "The ground state's moments on uranium are the spins alone, without the orbital moments that spin–orbit coupling brings. The real moments on uranium, and their order, may be quite different, or they may vanish.", "In our tests on UO₂, CeO₂ and CeF₃, the gap in r²SCAN+U was about 1 to 3 eV too narrow (against the measured gaps in Chen and Kaltsoyannis, J. Phys. Chem. C 126, 11426, 2022; Lukens et al., Chemical Science, 2023; and Itoh et al., Journal of Luminescence, 2009).", "With spin–orbit coupling a gap in r²SCAN+U is usually too narrow, so it needn't be nearer the real one than the gap without.", "r²SCAN+U can choose the wrong magnetic order, or give one to a crystal that really has none."], "caution": "The crystal's structure or ground state is in some doubt; see the notes after the results.", "structure": {"cell": {"a": 7.195, "b": 9.074, "c": 7.839, "beta": 112.95}, "sites": [["Na", "4e", 0, 0.3384, 0.25], ["U", "4a", 0, 0, 0], ["P", "4e", 0, 0.6703, 0.25], ["O", "4e", 0, 0.0889, 0.25], ["O", "8f", 0.0939, 0.2312, 0.6435], ["O", "8f", 0.1608, 0.4317, 0.8876]], "relaxed_in": "r²SCAN+U (U = 1 eV on uranium)", "starting_structure": "a calculated one from the Alexandria database"}, "values": {"sites": {"Na": {"Vzz_1e21_V_per_m2": -2.12, "asymmetry": 0.45, "Vzz_axis": "along b (towards a neighbouring O)", "isotope": "23Na", "quadrupole_coupling_size_MHz": 5.33, "highest_NQR_line_MHz": 2.76}, "U": {"Vzz_1e21_V_per_m2": null}, "P": {"Vzz_1e21_V_per_m2": -0.48, "asymmetry": 0.33}, "O1": {"Vzz_1e21_V_per_m2": -0.61, "asymmetry": 0.74, "isotope": "17O", "quadrupole_coupling_size_MHz": 0.377, "highest_NQR_line_MHz": 0.104}, "O2": {"Vzz_1e21_V_per_m2": 8.65, "asymmetry": 0.12, "isotope": "17O", "quadrupole_coupling_size_MHz": 5.35, "highest_NQR_line_MHz": 1.6}, "O3": {"Vzz_1e21_V_per_m2": 8.7, "asymmetry": 0.09, "isotope": "17O", "quadrupole_coupling_size_MHz": 5.38, "highest_NQR_line_MHz": 1.61}}}, "ground_state": {"method": "r²SCAN+U", "program": "dft", "energy_above_hull_meV_per_atom": 31, "magnetic_order": "antiferromagnetic"}, "notes_on_the_results": {"notes": ["In 10²¹ V/m², Vzz comes out as −24.8 (asymmetry 0.24) at U. That isn't given as a value, since the f shell may be partly filled, and this calculation can't be relied on for which of its orbitals are filled.", "The remaining notes are on the crystal's structure and ground state.", "The electrons with a U may settle in several states, and this is the lowest that a search found in this cell."]}, "run_times": {"this_property": ["r²SCAN+U single point with electric field gradients (16 atoms, 160 k-points, spin-polarised): 65 s on 16 vCPUs (Intel Xeon)."]}}